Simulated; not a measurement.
{"formula": "ZnBeS2", "space_group": "Pna2_1", "property": "band gap", "method": {"name": "HSE06, without phonons or spin–orbit coupling, but for the values that name the coupling", "program": "dft"}, "notes": ["HSE06's band edges were sought on its k-mesh, at points where the ground state's bands lie at or near their edges, and where its own levels pointed to a narrower gap. So a place that symmetry doesn't fix is usually taken from those bands, and is only rough.", "Coordinates of k are in the reciprocal axes of the conventional cell."], "structure": {"cell": {"a": 6.238, "b": 7.251, "c": 5.95}, "sites": [["Zn", "4a", 0.0877, 0.1239, 0], ["Be", "4a", 0.077, 0.6255, 0.0015], ["S", "4a", 0.0669, 0.6096, 0.6447], ["S", "4a", 0.0988, 0.1404, 0.6093]], "relaxed_in": "r²SCAN", "starting_structure": "a calculated one from the Alexandria database"}, "values": {"band_gap_eV": 4.66, "gap_type": "indirect", "valence_top_at": "Γ", "conduction_bottom_at": "near k = (0, 0, 0.36)", "least_direct_gap_eV": 4.74, "least_direct_gap_at": "Γ", "band_gap_with_spin_orbit_eV": 4.64}, "ground_state": {"method": "r²SCAN", "program": "dft", "energy_above_hull_meV_per_atom": 14, "band_gap_eV": 4.03, "magnetic_order": "none"}, "notes_on_the_results": {"notes": ["The gap with spin–orbit coupling is HSE06's, less the 0.02 eV that the coupling takes from the gap in r²SCAN on this structure."], "on_the_method": {"known_error": "In our tests on crystals other than halides to which it gave 4 to 6 eV, HSE06 missed 14 measured band gaps by 0.4 eV on average, nearly always too narrow, and 28 edges of absorption by as much, either way."}}, "run_times": {"this_property": ["HSE06 single point with band energies (16 atoms, 24 k-points, bands at 3 k-points): 20 s on 16 vCPUs (AMD EPYC).", "r²SCAN+SOC single point with band energies (16 atoms, 36 k-points, with a search for the band edges over many further k-points): 54 s on 16 vCPUs (AMD EPYC).", "Together these used 20 vCPU-minutes.", "Of these, the runs added for a study of the band edges with spin–orbit coupling (methods run: r²SCAN+SOC) used 14 vCPU-minutes.", "A calculation may also rest on runs that weren't added for it."]}}